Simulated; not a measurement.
{"formula": "Ca2AgAu4Ga3", "space_group": "P-4m2", "property": "optical response and colour of a metal", "method": {"name": "r²SCAN", "program": "dft", "known_error": "In our tests on 21 metals, its reflectance near 633 nm missed the measured one by 4 percentage points in the median, but by 19 to 28 in copper, TiN and AuAl₂, and in an earlier test by 38 in VN."}, "notes": ["The spectrum is that of independent particles, without local fields or spin–orbit coupling. The free electrons' damping isn't calculated, but taken as 0.1 eV. The transitions between bands are smeared by 0.1 eV, and their lifetimes, which would smooth peaks and dips, are left out.", "A reflectance is a flat surface's at normal incidence, and the colour is that of its mirror reflection in daylight. They and ε are means over polarisations. The film is free-standing and has that mean ε, and the sunlight is AM1.5G. The sphere is far smaller than the wavelength, and a value for a range is a mean over photon energy.", "r²SCAN puts the filled d bands of Au too high, so any transitions from them begin too low, in a true metal by some tenths of an eV.", "The lowest plasmon is taken as the first energy at which ε₁ rises through zero with an ε₂ under 2, or under 5 if that zero is sharp. The strongest peak of energy loss can lie far higher. Over 8 eV ε₁ often grazes zero, so the plasmon can be many eV wide, and another zero could have counted. Its energy hasn't been tested against measurement."], "values": {"unscreened_plasma_energy_of_free_electrons_eV": 5.6, "least_unscreened_plasma_energy_over_polarisations_eV": 4.7, "polarisation_of_plasmon_and_onset": "across c", "lowest_plasmon_eV": 10.82, "interband_onset_eV": null, "reflectance_percent": {"450 nm": 64, "550 nm": 72, "633 nm": 75, "650 nm": 75}, "permittivity_at_633_nm": {"ε1": -15, "ε2": 12}, "interband_ε2": {"0.5 eV": 83, "0.75 eV": 44, "1 eV": 28, "1.25 eV": 23, "1.5 eV": 22, "2 eV": 11, "3 eV": 4.6, "5 eV": 5.9}, "plasmonic_quality_−ε1/ε2_at_633_nm": 1.3, "colour_CIELAB": {"L*": 88, "a*": -1, "b*": 7, "C*": 7}, "sunlight_absorbed_by_an_opaque_piece_percent": 26, "daylight_through_a_10_nm_film_percent": 36, "width_of_hyperbolic_range_eV": 0.0, "absorption_of_a_small_sphere_in_water_um2_per_um3": {"400 to 700 nm": 31, "700 to 1350 nm": 3.9}, "mean_interband_ε2_from_800_to_2500_nm": 35}, "structure": {"cell": {"a": 4.306, "c": 11.146}, "sites": [["Ca", "2g", 0, 0.5, 0.2545], ["Ag", "1a", 0, 0, 0], ["Au", "1c", 0.5, 0.5, 0.5], ["Au", "1d", 0, 0, 0.5], ["Au", "2g", 0, 0.5, 0.8507], ["Ga", "1b", 0.5, 0.5, 0], ["Ga", "2g", 0, 0.5, 0.6281]], "relaxed_in": "r²SCAN", "starting_structure": "a calculated one from the Alexandria database"}, "ground_state": {"method": "r²SCAN", "program": "dft", "energy_above_hull_meV_per_atom": 39, "magnetic_order": "none"}, "notes_on_the_results": {"notes": ["The free electrons' plasma energy is 5.60 eV (6.0 across c and 4.7 along c). The plasmon is given for light polarised across c, where the crystal conducts best. That polarisation's ε₁ first rises through zero at 8.47 eV, but with an ε₂ of 2.1 that is too damped to count as a plasmon. With such a loss a zero counts only if its width is under a fifth of its energy, and this one's width is 5.87 eV. The lowest zero that is sharp, or has little loss, is the plasmon at 10.82 eV.", "Up to 8 eV, the mean ε₂ of the transitions between bands has a local peak of 6.0 at 5.1 eV. For light polarised across c, the ε₂ of the transitions between bands is already over 1 at 0.3 eV, the lowest energy that is looked at, so no onset is given. A clear window, in which it stays under 1 just above the plasmon, is looked for only where the plasmon lies under 5 eV.", "At 633 nm, by axis, ε is −13 + 13i across c and −21 + 10i along c. Depending on the polarisation, it reflects 70% across c and 84% along c, a contrast of 13 points by the unrounded values.", "Between 0.5 and 5 eV, a small sphere of it in water absorbs with its most prominent peak at 2.99 eV, where its cross-section for each volume is 72 μm² per μm³ and ε is −3.2 + 3.1i for the polarisation that absorbs most. The sphere's plasmon needs ε₁ near −3.5 and a small ε₂.", "From 3.36 eV to 4.12 eV, ε₁ is negative for one polarisation and positive for another. But to count as hyperbolic it has to be larger in size than ε₂ in both, and no such range is 0.05 eV wide. Within that stretch it comes nearest at 3.52 eV, where ε is −2.0 + 5.0i across c and 0.64 + 5.3i along c."]}, "run_times": {"this_property": ["r²SCAN single point with independent-particle optics (10 atoms, 294 k-points, 147-point k-mesh for the optics, 151 bands, k·p interpolation between the k-points): 99 s on 4 vCPUs (AMD EPYC)."]}}